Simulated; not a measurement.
{"formula": "HgSc(CO3)2", "space_group": "P-1", "property": "refractive index and optical absorption", "method": {"name": "r²SCAN by independent particles, moved to HSE06's gap, without excitons, local fields, phonons or spin–orbit coupling", "program": "dft", "known_error": "In our tests on 54 crystals with direct gaps over 1.2 eV, it missed the refractive index measured below the gap by 3% on average, while Abbe numbers were about a quarter too high, and absorption near the edge was often only half the measured."}, "notes": ["The onsets share the error of HSE06's gap. In our tests on 150 semiconductors to which it gave 1 to 4 eV, HSE06 missed the measured gap by 0.3 eV on average, and was up to about 1 eV too narrow in ionic ones.", "Coordinates of k are in the reciprocal axes of the conventional cell.", "The remaining notes are on the crystal's structure and ground state.", "The gap in r²SCAN is typically 20 to 30% too narrow, by our tests."], "values": {"refractive_index_at_long_wavelengths": 1.93, "electronic_permittivity": 3.73, "refractive_index_at_589_nm": 2.0, "refractive_index_at_589_nm_by_polarisation": {"at 38° from b": 1.84, "at 48° from a": 1.94, "at 42° from a": 2.19}, "birefringence_at_long_wavelengths": 0.278, "birefringence_at_589_nm": 0.348, "abbe_number": 17, "onset_of_direct_absorption_at_1_per_μm_eV": 3.76, "onset_above_band_gap_eV": 0.04, "onset_of_direct_absorption_at_10_per_μm_eV": 3.76, "direct_absorption_at_589_nm_per_μm": 0, "efficiency_of_an_ideal_solar_cell_0.5_μm_thick_by_direct_absorption_percent": 0.4}, "structure": {"cell": {"a": 6.165, "b": 6.37, "c": 6.583, "alpha": 74.79, "beta": 88.84, "gamma": 80.32}, "sites": [["Hg", "2i", 0.1175, 0.0887, 0.3479], ["Sc", "2i", 0.3146, 0.3433, 0.7747], ["C", "2i", 0.1992, 0.5942, 0.2893], ["C", "2i", 0.4336, 0.8166, 0.8083], ["O", "2i", 0.0219, 0.627, 0.181], ["O", "2i", 0.238, 0.4331, 0.4565], ["O", "2i", 0.3371, 0.6647, 0.7837], ["O", "2i", 0.3416, 0.0168, 0.7559], ["O", "2i", 0.3413, 0.7225, 0.2322], ["O", "2i", 0.3624, 0.2343, 0.1126]], "relaxed_in": "r²SCAN", "starting_structure": "a guess, made by putting other elements into another crystal's structure, and relaxing or resizing it with learned potentials"}, "ground_state": {"method": "r²SCAN", "program": "dft", "energy_above_hull_meV_per_atom": 0, "magnetic_order": "none"}, "notes_on_the_results": {"notes": ["Every transition is moved up by 0.83 eV, which makes the least direct gap 3.76 eV, as in HSE06. The band gap in HSE06 is 3.72 eV, and without phonons nothing is absorbed between the two.", "The transition across r²SCAN's least direct gap, at the zone-boundary point k = (0.5, 0, 0), is allowed: its Kane energy 2|p|²/m is 1.81 eV, as a mean over polarisations.", "Some polarisation reaches 1 per μm at 3.76 eV, and at 4.11 eV all of them do, a spread of 0.35 eV. The first polarisation lies at 37° from a and the last at 37° from b, 78° apart.", "Up to 11 eV, the mean ε₂, smoothed by 0.1 eV, has peaks of 4.3 at 3.9 eV, 4.7 at 7.0 eV and 3.2 at 8.5 eV.", "Local fields, which are strong in a molecule or a molecular ion, would lower the index most along its bonds, and can halve the birefringence, though they hardly changed a carbonate's. If p, d or f levels of Hg form a band edge, spin–orbit coupling mixes them, which can shrink the spread between polarisations."]}, "run_times": {"this_property": ["HSE06 single point with band energies (20 atoms, 48 k-points, bands at 5 k-points): 28 s on 16 vCPUs (AMD EPYC).", "r²SCAN single point with independent-particle optics (20 atoms, 75 k-points, 141 bands, k·p interpolation between the k-points): 24 s on 16 vCPUs (AMD EPYC).", "r²SCAN single point with independent-particle optics (20 atoms, 75 k-points, 1 k-point for the optics, 41 empty bands): 10 s on 16 vCPUs (AMD EPYC).", "Together these used 17 vCPU-minutes."]}}